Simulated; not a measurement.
{"formula": "GdFe2", "space_group": "Fd-3m", "property": "orbital make-up of the electronic states", "method": {"name": "r²SCAN, with Löwdin's projections of the states", "program": "our DFT code", "known_error": "In our tests on 61 crystals, our DFT code and VASP agreed within 0.05 eV on a centre and 1 point on a share nine times in ten, but another choice of orbitals often changes a share by 10 to 60% of itself, and typically moves a centre by 0.1 eV, or by 0.3 for an early metal's d and 0.7 for a metal's p."}, "notes": ["Our DFT code projects the states on free atoms' orbitals, made orthogonal by Löwdin's method, and our own script averages over energy, so counts and shares are approximate.", "A shell's centre is the mean energy of the middle 80% of its filled states, over all its element's atoms, and its marks are the means around their 10% and 90% points. Its count includes its share of the bonds, so a formally empty shell has one too.", "r²SCAN puts Gd's filled 4f states about 3 eV too high, and its empty ones too low.", "Energies are from the Fermi level, and states are counted down to −12 eV, or −17 for Gd 5d. A shell may have gaps between its marks, so its centre is a mean and needn't be a level. Weight in a distant band can pull a mark far out, and the centre too.", "Densities of states are of both spins, and are converged to about 5%, except beside narrow peaks and in dips. Those at the Fermi level are averaged over about 0.1 eV, so beside a steep edge they take in its tail.", "The rest of the states lies in shells that aren't named, such as most elements' outer s, or in no orbital, as between the atoms. Most metals' empty p shells aren't projected on, so their neighbours' counts and shares take in part of that weight.", "The d shell of Gd is wide enough to take in part of the neighbours' states, so its weight in the filled states and at the Fermi level can be too high.", "These states are calculated without spin–orbit coupling, which would split Gd 4f.", "The remaining notes are on the crystal's structure and ground state.", "r²SCAN puts the magnetic metals Cr, Fe and Co too low in energy beside many of their compounds, so one that has been made can seem unstable, most of all where that element is among its competing phases.", "r²SCAN can give a metal moments that are too large, or that the real one lacks, and can choose the wrong order."], "values": {"filled_shells": {"Gd 5d": {"electrons_per_atom": 2.6, "centre_eV": -1.89, "lower_mark_eV": -4.0, "upper_mark_eV": -0.4}, "Gd 4f": {"electrons_per_atom": 7.0, "centre_eV": -4.59, "lower_mark_eV": -4.7, "upper_mark_eV": -4.5}, "Fe 3d": {"electrons_per_atom": 6.7, "centre_eV": -2.15, "lower_mark_eV": -3.6, "upper_mark_eV": -0.5}}, "states_at_the_fermi_level_per_eV_per_atom": 0.85, "mean_states_per_eV_per_atom_in_ranges_from_the_fermi_level": {"−1.5 to 0 eV": 1.36, "−0.3 to 0 eV": 1.25, "0 to 0.3 eV": 0.48, "0 to 1.5 eV": 0.68}, "shares_at_the_fermi_level_percent": {"Fe 3d": 52, "Gd 5d": 18, "the rest": 30}, "states_at_the_fermi_level_per_eV_per_atom_of_its_element": {"Gd 5d": 0.45, "Gd 4f": 0.009, "Fe 3d": 0.66}}, "structure": {"origin_choice": 2, "cell": {"a": 7.383}, "sites": [["Gd", "8a", 0.125, 0.125, 0.125], ["Fe", "16d", 0.5, 0.5, 0.5]], "relaxed_in": "r²SCAN", "starting_structure": "a calculated one from the Materials Project"}, "ground_state": {"method": "r²SCAN", "program": "our DFT code", "energy_above_hull_meV_per_atom": 8, "magnetic_order": "ferrimagnetic"}, "notes_on_the_results": {"notes": ["Within 1.5 eV of the Fermi level the density of states, per eV and atom and averaged over about 0.1 eV, is highest (1.93) at −0.60 eV. It stays above half of that from −1.08 to −0.08 eV. Within 1.5 eV of the Fermi level it is lowest (0.26) at +0.25 eV."]}, "run_times": {"this_property": ["Our DFT code, r²SCAN single point with density of states (6 atoms, 8×8×8 k-mesh, 16×16×16 k-mesh for the density of states, spin-polarised): 43 s on 4 vCPUs (AMD EPYC)."]}}